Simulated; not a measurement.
{"formula": "LiCuMnO4", "space_group": "Imma", "property": "refractive index and optical absorption", "method": {"name": "r²SCAN+U by independent particles, moved to HSE06's gap, without excitons, local fields, phonons or spin–orbit coupling", "program": "dft", "known_error": "We have no test on magnets, and in our tests on 54 other crystals with direct gaps over 1.2 eV, it missed the refractive index measured below the gap by 3% on average."}, "notes": ["In a magnet one shift for all transitions is crude, and those within an ion's own shell, which colour many such crystals, are missing.", "HSE06 can hold up moments and open a false gap in a compound that is really a metal, as many with one d electron or a mixed valence are.", "The onsets share the error of HSE06's gap. In our tests on 44 magnetic insulators of 3d metals, HSE06 missed the measured gap, mostly an edge of absorption, by 0.7 eV on average, and was usually too wide.", "Coordinates of k are in the reciprocal axes of the conventional cell.", "The remaining notes are on the crystal's structure and ground state.", "r²SCAN+U can choose the wrong magnetic order, or give one to a crystal that really has none."], "caution": "The crystal's structure or ground state is in some doubt; see the notes after the results.", "structure": {"cell": {"a": 5.724, "b": 5.801, "c": 8.202}, "sites": [["Li", "4e", 0, 0.25, 0.6207], ["Cu", "4a", 0, 0, 0], ["Mn", "4c", 0.25, 0.25, 0.25], ["O", "8h", 0, 0.031, 0.2434], ["O", "8i", 0.2308, 0.25, 0.0203]], "relaxed_in": "r²SCAN+U (U = 1.7 eV on Mn)", "starting_structure": "a calculated one from the Materials Project"}, "values": {"refractive_index_at_long_wavelengths": 2.47, "electronic_permittivity": 6.12, "refractive_index_at_589_nm": 2.77, "refractive_index_at_589_nm_by_polarisation": {"along a": 2.75, "along b": 2.78, "along c": 2.78}, "birefringence_at_long_wavelengths": 0.036, "birefringence_at_589_nm": 0.037, "abbe_number": null, "onset_of_direct_absorption_at_1_per_μm_eV": 2.34, "onset_above_band_gap_eV": 0.29, "onset_of_direct_absorption_at_10_per_μm_eV": 2.86, "direct_absorption_at_589_nm_per_μm": 0, "efficiency_of_an_ideal_solar_cell_0.5_μm_thick_by_direct_absorption_percent": 13.7}, "ground_state": {"method": "r²SCAN+U", "program": "dft", "energy_above_hull_meV_per_atom": 0, "magnetic_order": "ferrimagnetic"}, "notes_on_the_results": {"notes": ["Every transition is moved up by 1.08 eV, which makes the least direct gap 2.24 eV, as in HSE06. The band gap in HSE06 is 2.05 eV, and without a phonon or the flip of a spin nothing is absorbed between the two.", "The transition across r²SCAN+U's least direct gap, at the zone-boundary point k = (0, 0, 1), is weak: its Kane energy 2|p|²/m is 0.40 eV, as a mean over polarisations (1.2 along a, 0.00 along b and 0.00 along c). The first transition at that point whose mean Kane energy is 1 eV or more lies 1.12 eV higher.", "Some polarisation reaches 1 per μm at 2.25 eV, and at 2.69 eV all of them do, a spread of 0.43 eV. By axis, it is first reached at 2.25 eV along a, 2.39 eV along b and 2.69 eV along c.", "Up to 9 eV, the mean ε₂, smoothed by 0.1 eV, has peaks of 6.7 at 3.4 eV, 8.6 at 4.7 eV, 5.5 at 5.8 eV and 5.3 at 7.2 eV.", "The mean index rises by 0.3406 from 656 to 486 nm, for an Abbe number of 5.2, which doesn't count, since the crystal absorbs at or near those wavelengths.", "Sunlight (AM1.5G) offers 13.6 mA/cm² above the band gap of 2.05 eV, of which a film 500 nm thick on a mirror, with no reflection at its front, absorbs 8.6 by direct transitions. With only the radiative loss of a perfect absorber with that gap, a film's efficiency would be 13.7%.", "The remaining notes are on the crystal's structure and ground state.", "The crystal has moments on Cu, which has no U, and in our tests on such compounds the gap in r²SCAN+U was typically a third of HSE06's."]}, "run_times": {"this_property": ["HSE06 single point with band energies (14 atoms, 48 k-points, bands at 2 k-points, spin-polarised): 23 s on 16 vCPUs (Intel Xeon).", "r²SCAN+U single point with independent-particle optics (14 atoms, 300 k-points, 150-point k-mesh for the optics, 107 bands, k·p interpolation between the k-points, spin-polarised): 32 s on 16 vCPUs (Intel Xeon).", "r²SCAN+U single point with independent-particle optics (14 atoms, 300 k-points, 1 k-point for the optics, 28 empty bands, spin-polarised): 24 s on 16 vCPUs (Intel Xeon).", "Together these used 21 vCPU-minutes."]}}